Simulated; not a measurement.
{"formula": "C22H12N2", "space_group": "P2_1/c", "property": "electric field gradients and quadrupole couplings", "method": {"name": "r²SCAN+rVV10", "program": "dft", "known_error": "In our tests on 74 crystals, 83 quadrupole couplings of various elements lay typically 10% from the measured ones, and within 25% four times in five, though small ones can be far off."}, "notes": ["The gradients are for atoms at rest. Vzz is the tensor's principal value of largest size. A coupling is the size of eQVzz/h, for the isotope's tabulated quadrupole moment Q (Stone, IAEA, INDC(NDS)-0833, 2021). A site's number counts its element's sites in the structure's order.", "Our tests had no ²H, and no ¹⁴N in a molecule. Where water or a CH₃, NH₃ or NH₄ group turns, a measured coupling is an average, and can be far smaller."], "caution": "The crystal's structure or ground state is in some doubt; see the notes after the results.", "values": {"sites": {"C1": {"Vzz_1e21_V_per_m2": 3.44, "asymmetry": 0.1}, "C2": {"Vzz_1e21_V_per_m2": 3.3, "asymmetry": 0.25}, "C3": {"Vzz_1e21_V_per_m2": -1.45, "asymmetry": 0.12}, "C4": {"Vzz_1e21_V_per_m2": -2.29, "asymmetry": 0.02}, "C5": {"Vzz_1e21_V_per_m2": 3.03, "asymmetry": 0.17}, "C6": {"Vzz_1e21_V_per_m2": 2.81, "asymmetry": 0.1}, "C7": {"Vzz_1e21_V_per_m2": 2.52, "asymmetry": 0.6}, "C8": {"Vzz_1e21_V_per_m2": 2.7, "asymmetry": 0.27}, "C9": {"Vzz_1e21_V_per_m2": -1.82, "asymmetry": 0.77}, "C10": {"Vzz_1e21_V_per_m2": 3.33, "asymmetry": 0.36}, "C11": {"Vzz_1e21_V_per_m2": 2.91, "asymmetry": 0.28}, "H1": {"Vzz_1e21_V_per_m2": 2.82, "asymmetry": 0.09, "isotope": "2H", "quadrupole_coupling_size_MHz": 0.195, "highest_NQR_line_MHz": 0.15}, "H2": {"Vzz_1e21_V_per_m2": 2.85, "asymmetry": 0.05, "isotope": "2H", "quadrupole_coupling_size_MHz": 0.197, "highest_NQR_line_MHz": 0.15}, "H3": {"Vzz_1e21_V_per_m2": 2.73, "asymmetry": 0.06, "isotope": "2H", "quadrupole_coupling_size_MHz": 0.188, "highest_NQR_line_MHz": 0.144}, "H4": {"Vzz_1e21_V_per_m2": 2.77, "asymmetry": 0.07, "isotope": "2H", "quadrupole_coupling_size_MHz": 0.191, "highest_NQR_line_MHz": 0.147}, "H5": {"Vzz_1e21_V_per_m2": 2.87, "asymmetry": 0.06, "isotope": "2H", "quadrupole_coupling_size_MHz": 0.199, "highest_NQR_line_MHz": 0.152}, "H6": {"Vzz_1e21_V_per_m2": 2.9, "asymmetry": 0.06, "isotope": "2H", "quadrupole_coupling_size_MHz": 0.2, "highest_NQR_line_MHz": 0.153}, "N": {"Vzz_1e21_V_per_m2": -9.75, "asymmetry": 0.29, "Vzz_axis": "at 57° to its shortest bond (to C)", "isotope": "14N", "quadrupole_coupling_size_MHz": 4.82, "highest_NQR_line_MHz": 3.97}}}, "structure": {"cell": {"a": 3.684, "b": 25.233, "c": 8.166, "beta": 112.29}, "sites": [["C", "4e", 0.0782, 0.0674, 0.1505], ["C", "4e", 0.1146, 0.1625, 0.1311], ["C", "4e", 0.0709, 0.0227, 0.5433], ["C", "4e", 0.2002, 0.0642, 0.6208], ["C", "4e", 0.2425, 0.1164, 0.2243], ["C", "4e", 0.1818, 0.6606, 0.5405], ["C", "4e", 0.248, 0.1604, 0.6258], ["C", "4e", 0.209, 0.5646, 0.5163], ["C", "4e", 0.3626, 0.1116, 0.7087], ["C", "4e", 0.3244, 0.707, 0.641], ["C", "4e", 0.3434, 0.6111, 0.6158], ["H", "4e", 0.0247, 0.1619, 0.4929], ["H", "4e", 0.1801, 0.0317, 0.2279], ["H", "4e", 0.2351, 0.201, 0.1837], ["H", "4e", 0.2012, 0.745, 0.5835], ["H", "4e", 0.3376, 0.5269, 0.5722], ["H", "4e", 0.4708, 0.1169, 0.3556], ["N", "4e", 0.3996, 0.2072, 0.6986]], "relaxed_in": "r²SCAN+rVV10", "starting_structure": "a measured one from the Crystallography Open Database"}, "ground_state": {"method": "r²SCAN+rVV10", "program": "dft", "energy_above_hull_meV_per_atom": 292, "magnetic_order": "none"}, "notes_on_the_results": {"notes": ["By Löwdin's projections, N's p orbital along the axis of Vzz holds 1.62 electrons, and the two across it 1.14 each on average. These counts move charge from anions to cations, so they compare only between sites with like neighbours, and to about 0.03 electron. In our tests such counts followed large changes of a gradient, but not always those of about 10%.", "The remaining notes are on the crystal's structure and ground state.", "Its volume ends 7% smaller than in the measured structure from which it began. The calculation leaves out thermal and zero-point expansion.", "In our tests on crystals of molecules, so narrow a gap in r²SCAN+rVV10 was typically 25 to 40% narrower than HSE06's, which may itself be too narrow."]}, "run_times": {"this_property": ["r²SCAN+rVV10 single point with electric field gradients (72 atoms, 56 k-points): 17 s on 16 vCPUs (AMD EPYC).", "r²SCAN+rVV10 single point (72 atoms, 56 k-points): 55 s on 16 vCPUs (Intel Xeon).", "Together these used 19 vCPU-minutes."]}}